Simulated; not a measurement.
{"formula": "MnN", "space_group": "Fm-3m", "property": "dilute substitutional solute", "of": {"solute": "Bi"}, "method": {"name": "r²SCAN supercell, relaxed in a fixed cell and corrected for its strain", "program": "dft", "known_error": "In pure non-magnetic metals, plain r²SCAN missed 22 measured heats of solution by 0.13 eV on average and up to 0.5, 32 changes of volume by 0.6 Å³ and up to 3.8, with transition metals' the worst, and 18 bindings with a vacancy by 0.07 eV and up to 0.2, and all three heats at saturation were 0.3 to 0.7 eV too high; no compound was checked; no magnet was checked in this functional."}, "notes": ["One atom of Bi took the place of one of Mn or N in an antiferromagnetic supercell of 72 atoms that repeats every 9.3 Å, and the atoms were relaxed in the fixed cell. Each of two unlike sites was calculated.", "The remaining notes are on the crystal's structure and ground state.", "r²SCAN can give a metal moments that are too large, or that the real one lacks, and can choose the wrong order.", "r²SCAN's large moments on Mn made several metals' volumes over 5% too large in our tests."], "caution": "The crystal's structure or ground state is in some doubt; see the notes after the results.", "structure": {"cell": {"a": 4.188}, "sites": [["Mn", "4a", 0, 0, 0], ["N", "4b", 0.5, 0.5, 0.5]], "relaxed_in": "r²SCAN", "starting_structure": "a calculated one from the Materials Project"}, "values": {"replaces": "Mn", "heat_of_solution_from_its_element_eV": 5.34, "chemical_potential_of_the_replaced_atom_for_that_heat_from_its_element_eV": -0.57, "heat_of_solution_at_saturation_eV": 5.34, "change_of_volume_Å3_per_solute_atom": 18.5}, "ground_state": {"method": "r²SCAN", "program": "dft", "energy_above_hull_meV_per_atom": 0, "magnetic_order": "antiferromagnetic"}, "notes_on_the_results": {"notes": ["Its heat of solution on Mn is 5.34 eV, counted from rhombohedral Bi (space group R-3m). By these energies the host can't form from its gas at 1000 K and 1 bar, so that is in the growth that needs the least of it, with a chemical potential, counted from the element at 0 K, of −0.57 eV for Mn, in equilibrium with solid Mn₃N₂ from the Materials Project. The heat would be 7.96 eV on N. None of the compounds of Bi that were calculated would form first in that growth, so the heat at saturation is the same. The higher the heat at saturation, the less dissolves.", "With the Bi on Mn, relaxing moves the nearest atoms: 6 N by 0.18 Å outwards. The Bi stays on the site, and as nearest neighbours has 6 N at 2.27 Å. By the cell's stress and the host's bulk modulus, each atom of Bi would swell the crystal by 18.5 Å³, or 201% of a mean atom's volume. For the fixed cell's strain, 0.21 eV has been taken off its energy there. For a large misfit, larger cells changed the heats by up to 0.2 eV in our three tests, and may change them by more. The Bi itself has next to no moment. The cell has a net moment of 4.68 μB.", "On N the Bi would change the volume by +26.4 Å³, and has 6 Mn at 2.45 Å.", "No site between the atoms was calculated. Each cell was relaxed again after the Bi had been pushed 0.3 Å off its place, so that no symmetry could hold it. That gained no more than 0.02 eV. A lower form may still have been missed. Zero-point motion and the entropy of vibrations are left out.", "The remaining notes are on the crystal's structure and ground state.", "In its magnetic order, a distortion strains the crystal by up to 1.0%, which is averaged out in the structure that is given."]}, "run_times": {"this_property": ["Choice of a supercell: 3 s on 16 vCPUs (AMD EPYC).", "r²SCAN single point (4 atoms, 4,320 k-points, spin-polarised): 32 s on 16 vCPUs (AMD EPYC).", "r²SCAN single point, 2 runs (4 atoms, 4,320 k-points, spin-polarised): 4 s each on one H100 GPU.", "r²SCAN single point, 2 runs (72 atoms, 240 k-points, spin-polarised): 6.1 min each on 16 vCPUs (AMD EPYC).", "r²SCAN relaxation in a fixed cell, 6 runs (72 atoms, 3×3×3 k-mesh, spin-polarised): from 69 s (5 steps) to 2.9 min (7 steps) on 16 vCPUs (AMD EPYC), summing to 11 min.", "Together these used 6.4 vCPU-hours and 8 s of an H100.", "Its runs, timed or not, include those on the perfect crystal, but not any shared ones behind its elements' energies and its competing phases."]}}